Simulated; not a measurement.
{"formula": "RbMnPO4", "space_group": "P2_1", "property": "electric field gradients and quadrupole couplings", "method": {"name": "r²SCAN+U (U = 1.7 eV on Mn)", "program": "dft", "known_error": "In our tests on 74 crystals, none a known magnet or with a U, 83 quadrupole couplings lay typically 10% from the measured ones, but small ones can be far off, and in four salts with nearly degenerate d orbitals Fe's Mössbauer splittings were mostly 1.6 to 3 times too large."}, "notes": ["The gradients are for atoms at rest. Vzz is the tensor's principal value of largest size. A coupling is the size of eQVzz/h, for the isotope's tabulated quadrupole moment Q (Stone, IAEA, INDC(NDS)-0833, 2021). A site's number counts its element's sites in the structure's order.", "The gradients are those of the magnetic state, whose order, uneven filling of the orbitals or slight distortion can give a site a gradient or an asymmetry that the structure's symmetry forbids. Where it makes a site's atoms differ, the largest is given. An NQR line leaves out the hyperfine field of that order, which would split it.", "The remaining notes are on the crystal's structure and ground state.", "In our tests on oxides of divalent Mn or Ni, the gap in r²SCAN with a U was mostly too narrow, by up to 1.8 eV.", "r²SCAN+U can choose the wrong magnetic order, or give one to a crystal that really has none."], "caution": "The crystal's structure or ground state is in some doubt; see the notes after the results.", "structure": {"cell": {"a": 8.991, "b": 5.451, "c": 9.14, "beta": 90.56}, "sites": [["Rb", "2a", 0.0094, 0, 0.2012], ["Rb", "2a", 0.4891, 0.4584, 0.6907], ["Mn", "2a", 0.1612, 0.015, 0.5686], ["Mn", "2a", 0.3265, 0.4534, 0.091], ["P", "2a", 0.2048, 0.4731, 0.4236], ["P", "2a", 0.3014, 0.9554, 0.8993], ["O", "2a", 0.0518, 0.3884, 0.4848], ["O", "2a", 0.1884, 0.0631, 0.7889], ["O", "2a", 0.1879, 0.5337, 0.2598], ["O", "2a", 0.2652, 0.6962, 0.5073], ["O", "2a", 0.2675, 0.6801, 0.9231], ["O", "2a", 0.2867, 0.0913, 0.047], ["O", "2a", 0.3067, 0.2497, 0.4505], ["O", "2a", 0.4599, -0.0139, 0.8391]], "relaxed_in": "r²SCAN+U (U = 1.7 eV on Mn)", "starting_structure": "a calculated one from the Materials Project"}, "values": {"sites": {"Rb1": {"Vzz_1e21_V_per_m2": 4.5, "asymmetry": 0.66, "isotope": "87Rb", "quadrupole_coupling_size_MHz": 14.5, "highest_NQR_line_MHz": 7.77}, "Rb2": {"Vzz_1e21_V_per_m2": -3.04, "asymmetry": 0.5, "isotope": "87Rb", "quadrupole_coupling_size_MHz": 9.81, "highest_NQR_line_MHz": 5.1}, "Mn1": {"Vzz_1e21_V_per_m2": 1.57, "asymmetry": 0.64, "Vzz_axis": "at 59° to its shortest bond (to O)", "isotope": "55Mn", "quadrupole_coupling_size_MHz": 12.5, "highest_NQR_line_MHz": 3.51}, "Mn2": {"Vzz_1e21_V_per_m2": 1.25, "asymmetry": 0.69, "Vzz_axis": "at 69° to its shortest bond (to O)", "isotope": "55Mn", "quadrupole_coupling_size_MHz": 10.0, "highest_NQR_line_MHz": 2.78}, "P1": {"Vzz_1e21_V_per_m2": 1.36, "asymmetry": 0.45}, "P2": {"Vzz_1e21_V_per_m2": -0.32, "asymmetry": 0.19}, "O1": {"Vzz_1e21_V_per_m2": 8.06, "asymmetry": 0.47, "isotope": "17O", "quadrupole_coupling_size_MHz": 4.99, "highest_NQR_line_MHz": 1.44}, "O2": {"Vzz_1e21_V_per_m2": 9.03, "asymmetry": 0.16, "isotope": "17O", "quadrupole_coupling_size_MHz": 5.59, "highest_NQR_line_MHz": 1.67}, "O3": {"Vzz_1e21_V_per_m2": 8.69, "asymmetry": 0.27, "isotope": "17O", "quadrupole_coupling_size_MHz": 5.38, "highest_NQR_line_MHz": 1.59}, "O4": {"Vzz_1e21_V_per_m2": 8.6, "asymmetry": 0.22, "isotope": "17O", "quadrupole_coupling_size_MHz": 5.32, "highest_NQR_line_MHz": 1.58}, "O5": {"Vzz_1e21_V_per_m2": 9.02, "asymmetry": 0.18, "isotope": "17O", "quadrupole_coupling_size_MHz": 5.58, "highest_NQR_line_MHz": 1.66}, "O6": {"Vzz_1e21_V_per_m2": 8.72, "asymmetry": 0.26, "isotope": "17O", "quadrupole_coupling_size_MHz": 5.4, "highest_NQR_line_MHz": 1.6}, "O7": {"Vzz_1e21_V_per_m2": 7.58, "asymmetry": 0.27, "isotope": "17O", "quadrupole_coupling_size_MHz": 4.69, "highest_NQR_line_MHz": 1.39}, "O8": {"Vzz_1e21_V_per_m2": 9.2, "asymmetry": 0.12, "isotope": "17O", "quadrupole_coupling_size_MHz": 5.7, "highest_NQR_line_MHz": 1.7}}}, "ground_state": {"method": "r²SCAN+U", "program": "dft", "energy_above_hull_meV_per_atom": 0, "magnetic_order": "antiferromagnetic"}, "notes_on_the_results": {"notes": ["By Löwdin's projections, Mn1's d orbitals hold 5.23 electrons, and dxy + dx²−y² − (dxz + dyz)/2 − dz² is 0.00, with z along the axis of Vzz; Mn2's d orbitals hold 5.23 electrons, and dxy + dx²−y² − (dxz + dyz)/2 − dz² is +0.01, with z along the axis of Vzz. These counts move charge from anions to cations, so they compare only between sites with like neighbours, and to about 0.03 electron. A positive imbalance makes Vzz more positive, but uneven p orbitals, which aren't counted, often outweigh it.", "The remaining notes are on the crystal's structure and ground state.", "In rougher runs, whose k-points may differ, another magnetic order has nearly the lowest one's energy, and a gap in r²SCAN+U that is about 0.3 eV narrower."]}, "run_times": {"this_property": ["r²SCAN+U single point with electric field gradients (28 atoms, 90 k-points, spin-polarised): 2.0 min on 16 vCPUs (AMD EPYC).", "r²SCAN+U single point (28 atoms, 90 k-points, spin-polarised): 2.3 min on 16 vCPUs (AMD EPYC).", "Together these used 68 vCPU-minutes."]}}